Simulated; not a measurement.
{"material": "InP/Hg₀.₄₃₇₅Zn₀.₅Mg₀.₀₆₂₅Se on InP(110)", "family": "junctions between semiconductors of different families", "design": {"substrate": "InP", "face": "110", "first": "InP", "second": "Hg0.4375Zn0.5Mg0.0625Se"}, "junction": "InP/Hg₀.₄₃₇₅Zn₀.₅Mg₀.₀₆₂₅Se on InP(110)", "substrate": "InP", "face": "110", "method": "VASP. Each layer is strained to the substrate's lattice and relaxed in r²SCAN+rVV10. Its band edges are HSE06's, plus the shift that spin–orbit coupling gives the valence edge in r²SCAN. A superlattice of the two, relaxed in r²SCAN, lines them up. An alloy's conduction edge is the centre of its lowest unfolded valley. Its valence edge comes from the centre of its cell's three top levels, split again by the standard three-band formula, with its parents' calculated splitting under this strain and the cell's own strength of spin–orbit coupling.", "check_against_measurements": {"summary": "Against 14 measured junctions between families, the barrier for holes missed by 0.38 eV on average and by up to 0.75. Ten have germanium or its tin alloy as one side, six of them from one laboratory, and all ten steps came out too large in size. Only two join a III–V to a II–VI, and both came out about 0.2 eV too small. The other two, with silicon and copper chloride, came out 0.6 eV too small, and silicon-rich layers were left out of these rules after that was seen. Ten were measured on (001), where the offset depends on the interface's make-up, and all were calculated on (110). Barriers for electrons missed by 0.34 on average, their changes were no better than predicting none, and the gaps weren't scored.", "properties": {"barrier for holes": {"bar": "missed, with values 0.38 eV off on average against a bar of 0.34, though its error in a change is 0.17 where predicting no change has 0.49", "least_change_taken_as_resolved": "0.65 eV"}}, "failed": {"barrier for electrons": "an error in a change of 0.34 eV, against a bar of 0.17 and 0.33 for predicting no change"}}, "limits": "The atoms are at rest and the interfaces abrupt. Each layer is taken as coherent and uniform, whether or not it could be grown so. This method's gaps are mostly too small, by up to about 0.3 eV in cubic III–V compounds, 0.5 in cubic II–VI ones and 0.9 in ZnO, so it can close a narrow gap that is really open. Real interfaces between families mix and dope each other, which is left out. Against the centre of the top levels in cells of 256 atoms, in r²SCAN without spin–orbit coupling, an alloy's valence edge was mostly within 0.04 eV, but up to 0.12 too low in alloys of very unlike anions, whose highest, partly localised level lay up to 0.18 above it. The small cell also mixes the valleys, so the conduction edge can lie 0.3 eV above the cell's lowest level, and is then uncertain by about 0.1.", "definition": "A barrier is the step in energy that a carrier meets in passing from the first layer into the second, as the mean of the superlattice's two interfaces. For electrons it is the second layer's conduction edge less the first's, and for holes the first layer's valence edge less the second's.", "barriers_eV": {"HSE06": {"electrons": -0.485, "holes": 0.214}, "HSE06 with spin–orbit coupling": {"electrons": -0.485, "holes": 0.147}}, "alignment_as_calculated": "of type II, with electrons in the second layer and holes in the first, whose edges lie 0.90 eV apart, though its smaller barrier is near enough to zero for the method's error to change the type", "first_layer": {"material": "InP", "cell": "four atoms", "unstrained_a_by_Vegards_law_A": 5.885, "mean_strain_in_plane_percent": 0.0, "strain_along_growth_axis_percent": -0.0, "mean_tensile_stress_in_plane_GPa": -0.0, "mean_bond_lengths_A": {"In–P": 2.548}, "band_gap_eV": {"HSE06": 1.411, "HSE06 with spin–orbit coupling": 1.384}, "HSE06_valleys_above_conduction_edge_eV": {"Γ": [0.0], "L": [0.81, 0.81, 0.81, 0.81], "X": [0.97, 0.97, 0.97], "Δ": [1.04, 1.04, 1.04]}, "r2SCAN_splitting_of_top_two_valence_bands_eV": 0.0, "structure_before_relaxing": {"cell_A": [[4.161, 0.0, 0.0], [0.0, 5.885, 0.0], [0.0, 0.0, 4.161]], "symbols": ["In", "P", "In", "P"], "positions_A": [[0.0, 0.0, 1.04], [0.0, 1.471, 3.121], [2.081, 2.942, 3.121], [2.081, 4.414, 1.04]]}, "structure_after_relaxing": {"cell_A": [[4.161, 0.0, 0.0], [0.0, 5.885, 0.0], [0.0, 0.0, 4.161]], "symbols": ["In", "P", "In", "P"], "positions_A": [[0.0, 0.0, 1.04], [0.0, 1.471, 3.121], [2.081, 2.942, 3.121], [2.081, 4.414, 1.04]]}}, "second_layer": {"material": "Hg0.4375Zn0.5Mg0.0625Se", "cell": "one special quasirandom structure of 32 atoms", "unstrained_a_by_Vegards_law_A": 5.891, "mean_strain_in_plane_percent": -0.1, "strain_along_growth_axis_percent": -0.23, "mean_tensile_stress_in_plane_GPa": 0.0, "mean_bond_lengths_A": {"Hg–Se": 2.656, "Mg–Se": 2.568, "Zn–Se": 2.459}, "band_gap_eV": {"HSE06": 1.141, "HSE06 with spin–orbit coupling": 1.046}, "HSE06_valleys_above_conduction_edge_eV": {"Γ": [0.0], "L": [1.54, 1.54, 1.55, 1.54], "X": [2.48, 2.48, 2.4], "Δ": [2.55, 2.56, 2.42]}, "splitting_of_top_two_valence_bands_from_its_parents_under_this_strain_eV": 0.006, "small_cells_own_highest_level_above_the_valence_edge_eV": 0.047, "structure_before_relaxing": {"cell_A": [[8.323, 0.0, 0.0], [0.0, 11.77, 0.0], [0.0, 0.0, 8.336]], "symbols": ["Hg", "Se", "Hg", "Se", "Zn", "Se", "Zn", "Se", "Hg", "Se", "Hg", "Se", "Hg", "Se", "Hg", "Se", "Zn", "Se", "Zn", "Se", "Zn", "Se", "Zn", "Se", "Mg", "Se", "Hg", "Se", "Zn", "Se", "Zn", "Se"], "positions_A": [[0.0, 0.0, 1.042], [0.0, 1.471, 3.126], [2.081, 2.942, 3.126], [2.081, 4.414, 1.042], [0.0, 0.0, 5.21], [0.0, 1.471, 7.294], [2.081, 2.942, 7.294], [2.081, 4.414, 5.21], [0.0, 5.885, 1.042], [0.0, 7.356, 3.126], [2.081, 8.828, 3.126], [2.081, 10.299, 1.042], [0.0, 5.885, 5.21], [0.0, 7.356, 7.294], [2.081, 8.828, 7.294], [2.081, 10.299, 5.21], [4.161, 0.0, 1.042], [4.161, 1.471, 3.126], [6.242, 2.942, 3.126], [6.242, 4.414, 1.042], [4.161, 0.0, 5.21], [4.161, 1.471, 7.294], [6.242, 2.942, 7.294], [6.242, 4.414, 5.21], [4.161, 5.885, 1.042], [4.161, 7.356, 3.126], [6.242, 8.828, 3.126], [6.242, 10.299, 1.042], [4.161, 5.885, 5.21], [4.161, 7.356, 7.294], [6.242, 8.828, 7.294], [6.242, 10.299, 5.21]]}, "structure_after_relaxing": {"cell_A": [[8.323, 0.0, 0.0], [0.0, 11.77, 0.0], [0.0, 0.0, 8.312]], "symbols": ["Hg", "Se", "Hg", "Se", "Zn", "Se", "Zn", "Se", "Hg", "Se", "Hg", "Se", "Hg", "Se", "Hg", "Se", "Zn", "Se", "Zn", "Se", "Zn", "Se", "Zn", "Se", "Mg", "Se", "Hg", "Se", "Zn", "Se", "Zn", "Se"], "positions_A": [[-0.055, 0.075, 0.984], [-0.11, 1.492, 3.237], [2.151, 2.906, 3.152], [2.135, 4.326, 0.901], [-0.033, 0.074, 5.227], [-0.0, 1.622, 7.133], [2.12, 2.886, 7.245], [2.199, 4.418, 5.338], [-0.078, 5.79, 0.983], [-0.002, 7.357, 3.115], [2.16, 8.874, 3.179], [2.2, 10.448, 1.043], [-0.082, 5.778, 5.241], [-0.116, 7.51, 7.266], [2.172, 8.842, 7.235], [2.083, 10.577, 5.207], [4.186, 0.07, 0.996], [4.3, 1.335, 3.114], [6.206, 2.87, 3.148], [6.162, 4.156, 1.038], [4.187, 0.074, 5.232], [4.154, 1.473, 7.271], [6.197, 2.867, 7.244], [6.083, 4.25, 5.197], [4.211, 5.817, 0.986], [4.181, 7.151, 3.18], [6.188, 8.925, 3.182], [6.095, 10.316, 0.917], [4.196, 5.83, 5.228], [4.337, 7.306, 7.191], [6.21, 8.905, 7.237], [6.235, 10.459, 5.338]]}}, "superlattice_before_relaxing": {"cell_A": [[8.323, 0.0, 0.0], [0.0, 11.77, 0.0], [0.0, 0.0, 33.268]], "symbols": ["In", "P", "In", "P", "In", "P", "In", "P", "In", "P", "In", "P", "In", "P", "In", "P", "In", "P", "In", "P", "In", "P", "In", "P", "In", "P", "In", "P", "In", "P", "In", "P", "In", "P", "In", "P", "In", "P", "In", "P", "In", "P", "In", "P", "In", "P", "In", "P", "In", "P", "In", "P", "In", "P", "In", "P", "In", "P", "In", "P", "In", "P", "In", "P", "Hg", "Se", "Hg", "Se", "Zn", "Se", "Zn", "Se", "Hg", "Se", "Hg", "Se", "Hg", "Se", "Hg", "Se", "Zn", "Se", "Zn", "Se", "Zn", "Se", "Zn", "Se", "Mg", "Se", "Hg", "Se", "Zn", "Se", "Zn", "Se", "Hg", "Se", "Hg", "Se", "Zn", "Se", "Zn", "Se", "Hg", "Se", "Hg", "Se", "Hg", "Se", "Hg", "Se", "Zn", "Se", "Zn", "Se", "Zn", "Se", "Zn", "Se", "Mg", "Se", "Hg", "Se", "Zn", "Se", "Zn", "Se"], "positions_A": [[0.0, 0.0, 1.04], [0.0, 1.471, 3.121], [2.081, 2.942, 3.121], [2.081, 4.414, 1.04], [0.0, 0.0, 5.202], [0.0, 1.471, 7.282], [2.081, 2.942, 7.282], [2.081, 4.414, 5.202], [0.0, 0.0, 9.363], [0.0, 1.471, 11.444], [2.081, 2.942, 11.444], [2.081, 4.414, 9.363], [0.0, 0.0, 13.524], [0.0, 1.471, 15.605], [2.081, 2.942, 15.605], [2.081, 4.414, 13.524], [0.0, 5.885, 1.04], [0.0, 7.356, 3.121], [2.081, 8.828, 3.121], [2.081, 10.299, 1.04], [0.0, 5.885, 5.202], [0.0, 7.356, 7.282], [2.081, 8.828, 7.282], [2.081, 10.299, 5.202], [0.0, 5.885, 9.363], [0.0, 7.356, 11.444], [2.081, 8.828, 11.444], [2.081, 10.299, 9.363], [0.0, 5.885, 13.524], [0.0, 7.356, 15.605], [2.081, 8.828, 15.605], [2.081, 10.299, 13.524], [4.161, 0.0, 1.04], [4.161, 1.471, 3.121], [6.242, 2.942, 3.121], [6.242, 4.414, 1.04], [4.161, 0.0, 5.202], [4.161, 1.471, 7.282], [6.242, 2.942, 7.282], [6.242, 4.414, 5.202], [4.161, 0.0, 9.363], [4.161, 1.471, 11.444], [6.242, 2.942, 11.444], [6.242, 4.414, 9.363], [4.161, 0.0, 13.524], [4.161, 1.471, 15.605], [6.242, 2.942, 15.605], [6.242, 4.414, 13.524], [4.161, 5.885, 1.04], [4.161, 7.356, 3.121], [6.242, 8.828, 3.121], [6.242, 10.299, 1.04], [4.161, 5.885, 5.202], [4.161, 7.356, 7.282], [6.242, 8.828, 7.282], [6.242, 10.299, 5.202], [4.161, 5.885, 9.363], [4.161, 7.356, 11.444], [6.242, 8.828, 11.444], [6.242, 10.299, 9.363], [4.161, 5.885, 13.524], [4.161, 7.356, 15.605], [6.242, 8.828, 15.605], [6.242, 10.299, 13.524], [8.268, 0.075, 17.629], [8.213, 1.492, 19.882], [2.151, 2.906, 19.797], [2.135, 4.326, 17.546], [8.29, 0.074, 21.873], [8.322, 1.622, 23.778], [2.12, 2.886, 23.89], [2.199, 4.418, 21.984], [8.244, 5.79, 17.628], [8.321, 7.357, 19.761], [2.16, 8.874, 19.824], [2.2, 10.448, 17.688], [8.24, 5.778, 21.886], [8.207, 7.51, 23.912], [2.172, 8.842, 23.88], [2.083, 10.577, 21.853], [4.186, 0.07, 17.642], [4.3, 1.335, 19.76], [6.206, 2.87, 19.793], [6.162, 4.156, 17.683], [4.187, 0.074, 21.878], [4.154, 1.473, 23.916], [6.197, 2.867, 23.889], [6.083, 4.25, 21.842], [4.211, 5.817, 17.631], [4.181, 7.151, 19.825], [6.188, 8.925, 19.828], [6.095, 10.316, 17.563], [4.196, 5.83, 21.873], [4.337, 7.306, 23.836], [6.21, 8.905, 23.882], [6.235, 10.459, 21.983], [8.268, 0.075, 25.941], [8.213, 1.492, 28.194], [2.151, 2.906, 28.109], [2.135, 4.326, 25.858], [8.29, 0.074, 30.184], [8.322, 1.622, 32.089], [2.12, 2.886, 32.202], [2.199, 4.418, 30.295], [8.244, 5.79, 25.94], [8.321, 7.357, 28.072], [2.16, 8.874, 28.136], [2.2, 10.448, 26.0], [8.24, 5.778, 30.198], [8.207, 7.51, 32.223], [2.172, 8.842, 32.192], [2.083, 10.577, 30.164], [4.186, 0.07, 25.953], [4.3, 1.335, 28.071], [6.206, 2.87, 28.104], [6.162, 4.156, 25.994], [4.187, 0.074, 30.189], [4.154, 1.473, 32.228], [6.197, 2.867, 32.201], [6.083, 4.25, 30.154], [4.211, 5.817, 25.943], [4.181, 7.151, 28.137], [6.188, 8.925, 28.139], [6.095, 10.316, 25.874], [4.196, 5.83, 30.184], [4.337, 7.306, 32.147], [6.21, 8.905, 32.194], [6.235, 10.459, 30.295]]}, "superlattice_after_relaxing": {"cell_A": [[8.323, 0.0, 0.0], [0.0, 11.77, 0.0], [0.0, 0.0, 33.268]], "symbols": ["In", "P", "In", "P", "In", "P", "In", "P", "In", "P", "In", "P", "In", "P", "In", "P", "In", "P", "In", "P", "In", "P", "In", "P", "In", "P", "In", "P", "In", "P", "In", "P", "In", "P", "In", "P", "In", "P", "In", "P", "In", "P", "In", "P", "In", "P", "In", "P", "In", "P", "In", "P", "In", "P", "In", "P", "In", "P", "In", "P", "In", "P", "In", "P", "Hg", "Se", "Hg", "Se", "Zn", "Se", "Zn", "Se", "Hg", "Se", "Hg", "Se", "Hg", "Se", "Hg", "Se", "Zn", "Se", "Zn", "Se", "Zn", "Se", "Zn", "Se", "Mg", "Se", "Hg", "Se", "Zn", "Se", "Zn", "Se", "Hg", "Se", "Hg", "Se", "Zn", "Se", "Zn", "Se", "Hg", "Se", "Hg", "Se", "Hg", "Se", "Hg", "Se", "Zn", "Se", "Zn", "Se", "Zn", "Se", "Zn", "Se", "Mg", "Se", "Hg", "Se", "Zn", "Se", "Zn", "Se"], "positions_A": [[-0.052, 0.003, 1.07], [-0.013, 1.519, 3.104], [2.073, 2.991, 3.062], [2.073, 4.389, 0.937], [-0.004, 0.022, 5.167], [-0.003, 1.503, 7.238], [2.08, 2.97, 7.235], [2.077, 4.446, 5.159], [-0.003, 0.038, 9.32], [-0.0, 1.506, 11.398], [2.08, 2.98, 11.399], [2.079, 4.443, 9.316], [0.003, 0.015, 13.467], [0.008, 1.555, 15.479], [2.138, 2.912, 15.495], [2.097, 4.458, 13.478], [-0.021, 5.826, 1.058], [-0.008, 7.369, 3.085], [2.075, 8.837, 3.12], [2.076, 10.404, 1.129], [-0.002, 5.92, 5.18], [-0.002, 7.394, 7.251], [2.081, 8.86, 7.27], [2.079, 10.321, 5.191], [-0.003, 5.911, 9.319], [-0.001, 7.382, 11.393], [2.081, 8.854, 11.405], [2.079, 10.339, 9.339], [0.003, 5.911, 13.475], [-0.0, 7.464, 15.482], [2.153, 8.812, 15.516], [2.093, 10.332, 13.481], [4.195, 0.005, 1.1], [4.165, 1.532, 3.119], [6.241, 3.0, 3.077], [6.239, 4.352, 0.922], [4.159, 0.026, 5.179], [4.16, 1.498, 7.258], [6.237, 2.973, 7.244], [6.238, 4.455, 5.169], [4.162, 0.037, 9.348], [4.161, 1.512, 11.428], [6.242, 2.98, 11.426], [6.241, 4.439, 9.333], [4.158, 0.05, 13.518], [4.166, 1.41, 15.67], [6.198, 2.905, 15.53], [6.229, 4.46, 13.514], [4.172, 5.816, 1.032], [4.161, 7.37, 3.055], [6.239, 8.854, 3.059], [6.226, 10.277, 0.949], [4.156, 5.92, 5.16], [4.158, 7.385, 7.246], [6.236, 8.86, 7.239], [6.237, 10.319, 5.15], [4.162, 5.91, 9.328], [4.162, 7.387, 11.406], [6.242, 8.857, 11.391], [6.241, 10.334, 9.317], [4.161, 5.952, 13.512], [4.171, 7.299, 15.662], [6.179, 8.813, 15.483], [6.23, 10.343, 13.463], [8.304, 0.183, 17.504], [8.204, 1.398, 19.899], [2.137, 2.803, 19.864], [2.092, 4.361, 17.682], [8.287, 0.039, 21.923], [8.325, 1.582, 23.83], [2.122, 2.853, 23.939], [2.204, 4.361, 22.019], [8.244, 5.99, 17.425], [8.329, 7.289, 19.768], [2.141, 8.835, 19.845], [2.189, 10.367, 17.652], [8.245, 5.716, 21.885], [8.208, 7.455, 23.916], [2.168, 8.804, 23.897], [2.085, 10.54, 21.869], [4.189, 0.049, 17.583], [4.299, 1.266, 19.764], [6.21, 2.801, 19.844], [6.21, 4.244, 17.825], [4.191, 0.043, 21.908], [4.158, 1.44, 23.944], [6.201, 2.84, 23.937], [6.083, 4.197, 21.882], [4.183, 5.827, 17.717], [4.18, 7.137, 19.91], [6.22, 8.864, 19.903], [6.143, 10.318, 17.655], [4.197, 5.778, 21.927], [4.33, 7.257, 23.887], [6.21, 8.848, 23.927], [6.234, 10.42, 22.04], [8.277, 0.022, 25.99], [8.21, 1.454, 28.241], [2.155, 2.852, 28.143], [2.135, 4.29, 25.904], [8.291, 0.049, 30.235], [8.322, 1.579, 32.19], [2.104, 2.973, 32.351], [2.199, 4.363, 30.328], [8.249, 5.768, 25.966], [8.33, 7.335, 28.1], [2.17, 8.856, 28.189], [2.208, 10.398, 26.026], [8.25, 5.731, 30.191], [8.22, 7.448, 32.245], [2.149, 8.963, 32.415], [2.083, 10.542, 30.218], [4.191, 0.026, 25.963], [4.308, 1.293, 28.078], [6.207, 2.836, 28.114], [6.159, 4.139, 26.025], [4.189, 0.044, 30.194], [4.157, 1.533, 32.189], [6.217, 2.971, 32.3], [6.091, 4.211, 30.158], [4.198, 5.787, 25.992], [4.183, 7.125, 28.171], [6.195, 8.899, 28.194], [6.099, 10.269, 25.914], [4.193, 5.776, 30.197], [4.288, 7.337, 32.113], [6.222, 8.907, 32.324], [6.237, 10.421, 30.355]]}, "run_times": ["r²SCAN+rVV10 relaxation of a strained layer in VASP, 2 runs (4 to 32 atoms): 53 to 2,215 s each on 16 vCPUs (Intel Xeon).", "r²SCAN and HSE06 levels of a strained layer in VASP, 2 runs (4 to 32 atoms): 90 to 1,603 s each on 16 vCPUs (Intel Xeon).", "r²SCAN levels of a strained layer, without and with spin–orbit coupling, in VASP, 2 runs (4 to 32 atoms): 52 to 1,104 s each on 16 vCPUs (Intel Xeon).", "r²SCAN relaxation of the superlattice in VASP (128 atoms): 4,112 s on 60 vCPUs (AMD EPYC)."]}